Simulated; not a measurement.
{"formula": "C10H10N6", "space_group": "P-1", "property": "orbital make-up of the electronic states", "method": {"name": "r²SCAN+rVV10, with Löwdin's projections of the states", "program": "our DFT code", "known_error": "In our tests on 61 crystals, our DFT code and VASP agreed within 0.05 eV on a centre and 1 point on a share nine times in ten, but another choice of orbitals often changes a share by 10 to 60% of itself, and typically moves a centre by 0.1 eV, or by 0.3 for an early metal's d and 0.7 for a metal's p."}, "notes": ["Our DFT code projects the states on free atoms' orbitals, made orthogonal by Löwdin's method, and our own script averages over energy, so counts and shares are approximate.", "A shell's centre is the mean energy of the middle 80% of its filled states, over all its element's atoms, and its marks are the means around their 10% and 90% points. Its count includes its share of the bonds, so a formally empty shell has one too.", "What a shell has below the lowest energy that is counted, as in the 2s bands of N, O and F, is left out, so its count can be short.", "Energies are from the valence-band top, and states are counted down to −12 eV. A shell may have gaps between its marks, so its centre is a mean and needn't be a level. Weight in a distant band can pull a mark far out, and the centre too.", "The shares of the highest filled and the lowest empty state are means over any states that are degenerate with them. Those within 0.3 eV can differ, since a flatter band nearby can outweigh that state.", "The rest of the states lies in shells that aren't named, such as most elements' outer s, or in no orbital, as between the atoms.", "The remaining notes are on the crystal's structure and ground state.", "In a crystal of molecules, the gap in r²SCAN+rVV10 was typically 35 to 45% narrower than by G₀W₀ in our tests."], "values": {"filled_shells": {"C 2p": {"electrons_per_atom": 2.8, "centre_eV": -4.49, "lower_mark_eV": -9.2, "upper_mark_eV": -0.5}, "H 1s": {"electrons_per_atom": 0.7, "centre_eV": -6.05, "lower_mark_eV": -9.5, "upper_mark_eV": -4.0}, "N 2p": {"electrons_per_atom": 3.2, "centre_eV": -4.16, "lower_mark_eV": -9.7, "upper_mark_eV": -0.6}}, "shares_within_0.3_eV_of_the_valence_band_top_percent": {"C 2p": 65, "N 2p": 34, "the rest": 1}, "shares_within_0.3_eV_of_the_conduction_band_bottom_percent": {"C 2p": 50, "N 2p": 41, "H 1s": 1, "the rest": 8}, "shares_of_the_highest_filled_state_percent": {"C 2p": 63, "N 2p": 36, "the rest": 1}, "shares_of_the_lowest_empty_state_percent": {"C 2p": 49, "N 2p": 41, "H 1s": 2, "the rest": 9}}, "structure": {"cell": {"a": 7.573, "b": 7.685, "c": 9.377, "alpha": 97.59, "beta": 101.68, "gamma": 109.63}, "sites": [["C", "2i", 0.0631, 0.3313, 0.3126], ["C", "2i", 0.0877, 0.3016, 0.0451], ["C", "2i", 0.1763, 0.9304, 0.3426], ["C", "2i", 0.2128, 0.4148, 0.9775], ["C", "2i", 0.2372, 0.1978, 0.4979], ["C", "2i", 0.2713, 0.0325, 0.4899], ["C", "2i", 0.282, 0.8916, 0.8175], ["C", "2i", 0.3355, 0.5728, 0.0916], ["C", "2i", 0.4166, 0.7076, 0.721], ["C", "2i", 0.4599, 0.8805, 0.8183], ["H", "2i", -0.0283, 0.1653, 1.0012], ["H", "2i", 0.1202, 0.4534, 0.4057], ["H", "2i", 0.1714, 0.7941, 0.2907], ["H", "2i", 0.2131, 0.3878, 0.8618], ["H", "2i", 0.2402, 1.0002, 0.869], ["H", "2i", 0.2783, 0.3194, 0.587], ["H", "2i", 0.3569, 0.9933, 0.5769], ["H", "2i", 0.4538, 0.6953, 0.085], ["H", "2i", 0.399, 0.0149, 0.1234], ["H", "2i", 0.5153, 0.6454, 0.6896], ["N", "2i", 0.0908, 0.0253, 0.2631], ["N", "2i", 0.1295, 0.188, 0.3602], ["N", "2i", 0.1463, 0.7317, 0.7239], ["N", "2i", 0.1376, 0.3936, 0.1898], ["N", "2i", 0.226, 0.6164, 0.6639], ["N", "2i", 0.2911, 0.5599, 0.2209]], "relaxed_in": "r²SCAN+rVV10", "starting_structure": "a measured one from the Crystallography Open Database"}, "ground_state": {"method": "r²SCAN+rVV10", "program": "our DFT code", "energy_above_hull_meV_per_atom": 292, "magnetic_order": "none"}, "notes_on_the_results": {"notes": ["The remaining notes are on the crystal's structure and ground state.", "Its volume ends 7% smaller than in the measured structure from which it began. The calculation leaves out thermal and zero-point expansion."]}, "run_times": {"this_property": ["Our DFT code, r²SCAN+rVV10 single point with density of states (52 atoms, 48 k-points, 448-point k-mesh for the density of states): 1.9 min on 16 vCPUs (AMD EPYC)."]}}